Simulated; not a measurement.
{"formula": "Pd2TiIn", "space_group": "P4/mmm", "property": "orbital make-up of the electronic states", "method": {"name": "r²SCAN, with Löwdin's projections of the states", "program": "our DFT code", "known_error": "In our tests on 61 crystals, our DFT code and VASP agreed within 0.05 eV on a centre and 1 point on a share nine times in ten, but another choice of orbitals often changes a share by 10 to 60% of itself, and typically moves a centre by 0.1 eV, or by 0.3 for an early metal's d and 0.7 for a metal's p."}, "notes": ["Our DFT code projects the states on free atoms' orbitals, made orthogonal by Löwdin's method, and our own script averages over energy, so counts and shares are approximate.", "A shell's centre is the mean energy of the middle 80% of its filled states, over all its element's atoms, and its marks are the means around their 10% and 90% points. Its count includes its share of the bonds, so a formally empty shell has one too.", "Energies are from the Fermi level, and states are counted down to −12 eV, or −17 for Ti 3d, In 5s and In 5p. A shell may have gaps between its marks, so its centre is a mean and needn't be a level. Weight in a distant band can pull a mark far out, and the centre too.", "Densities of states are of both spins, and are converged to about 5%, except beside narrow peaks and in dips. Those at the Fermi level are averaged over about 0.1 eV, so beside a steep edge they take in its tail.", "The rest of the states lies in shells that aren't named, such as most elements' outer s, or in no orbital, as between the atoms. Most metals' empty p shells aren't projected on, so their neighbours' counts and shares take in part of that weight.", "These states are calculated without spin–orbit coupling, which would split In 5p."], "structure": {"cell": {"a": 3.251, "c": 6.321}, "sites": [["Pd", "2g", 0, 0, 0.2207], ["Ti", "1c", 0.5, 0.5, 0], ["In", "1d", 0.5, 0.5, 0.5]], "relaxed_in": "r²SCAN", "starting_structure": "a calculated one from the Alexandria database"}, "values": {"filled_shells": {"Pd 4d": {"electrons_per_atom": 9.3, "centre_eV": -3.63, "lower_mark_eV": -4.9, "upper_mark_eV": -2.1}, "Ti 3d": {"electrons_per_atom": 2.7, "centre_eV": -2.36, "lower_mark_eV": -4.8, "upper_mark_eV": -0.2}, "In 5s": {"electrons_per_atom": 1.1, "centre_eV": -6.17, "lower_mark_eV": -8.7, "upper_mark_eV": -1.5}, "In 5p": {"electrons_per_atom": 2.3, "centre_eV": -3.36, "lower_mark_eV": -7.0, "upper_mark_eV": -0.5}}, "states_at_the_fermi_level_per_eV_per_atom": 0.49, "mean_states_per_eV_per_atom_in_ranges_from_the_fermi_level": {"−1.5 to 0 eV": 0.56, "−0.3 to 0 eV": 0.69, "0 to 0.3 eV": 0.4, "0 to 1.5 eV": 0.87}, "shares_at_the_fermi_level_percent": {"Ti 3d": 50, "Pd 4d": 19, "In 5p": 16, "In 5s": 3, "the rest": 12}, "states_at_the_fermi_level_per_eV_per_atom_of_its_element": {"Pd 4d": 0.19, "Ti 3d": 1.0, "In 5s": 0.054, "In 5p": 0.32}}, "ground_state": {"method": "r²SCAN", "program": "our DFT code", "energy_above_hull_meV_per_atom": 23, "magnetic_order": "none"}, "notes_on_the_results": {"notes": ["Within 1.5 eV of the Fermi level the density of states, per eV and atom and averaged over about 0.1 eV, is highest (1.37) at +0.80 eV. Within 1.5 eV of the Fermi level it is lowest (0.32) at −1.20 eV.", "The remaining notes are on the crystal's structure and ground state.", "The crystal lies 23 meV per atom above another structure of this formula, one from the Materials Project in space group Fm-3m."]}, "run_times": {"this_property": ["Our DFT code, r²SCAN single point with density of states (4 atoms, 726 k-points, 4,400-point k-mesh for the density of states): 18 s on 4 vCPUs (Intel Xeon)."]}}